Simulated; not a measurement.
{"formula": "Ti5Ge2Sb", "space_group": "I4/mcm", "property": "optical response and colour of a metal", "method": {"name": "r²SCAN", "program": "dft", "known_error": "In our tests on 21 metals, its reflectance near 633 nm missed the measured one by 4 percentage points in the median, but by 19 to 28 in copper, TiN and AuAl₂, and in an earlier test by 38 in VN."}, "notes": ["The spectrum is that of independent particles, without local fields or spin–orbit coupling. The free electrons' damping isn't calculated, but taken as 0.1 eV. The transitions between bands are smeared by 0.1 eV, and their lifetimes, which would smooth peaks and dips, are left out.", "A reflectance is a flat surface's at normal incidence, and the colour is that of its mirror reflection in daylight. They and ε are means over polarisations. The film is free-standing and has that mean ε, and the sunlight is AM1.5G. The sphere is far smaller than the wavelength, and a value for a range is a mean over photon energy.", "The lowest plasmon is taken as the first energy at which ε₁ rises through zero with an ε₂ under 2, or under 5 if that zero is sharp. The strongest peak of energy loss can lie far higher. Over 8 eV ε₁ often grazes zero, so the plasmon can be many eV wide, and another zero could have counted. Its energy hasn't been tested against measurement."], "structure": {"cell": {"a": 6.707, "c": 12.012}, "sites": [["Ti", "4c", 0, 0, 0], ["Ti", "16l", 0.1587, 0.6587, 0.1482], ["Ge", "8h", 0.3603, 0.8603, 0], ["Sb", "4a", 0, 0, 0.25]], "relaxed_in": "r²SCAN", "starting_structure": "a calculated one from the Alexandria database"}, "values": {"unscreened_plasma_energy_of_free_electrons_eV": 2.48, "least_unscreened_plasma_energy_over_polarisations_eV": 2.32, "polarisation_of_plasmon_and_onset": "none, as they are those of the mean ε", "lowest_plasmon_eV": 18.06, "interband_onset_eV": null, "reflectance_percent": {"450 nm": 45, "550 nm": 48, "633 nm": 49, "650 nm": 48}, "permittivity_at_633_nm": {"ε1": 4.2, "ε2": 18}, "interband_ε2": {"0.5 eV": 56, "0.75 eV": 32, "1 eV": 25, "1.25 eV": 21, "1.5 eV": 19, "2 eV": 18, "3 eV": 12, "5 eV": 9.9}, "colour_CIELAB": {"L*": 75, "a*": 1, "b*": 3, "C*": 3}, "sunlight_absorbed_by_an_opaque_piece_percent": 48, "daylight_through_a_10_nm_film_percent": 28, "width_of_hyperbolic_range_eV": 0.0, "absorption_of_a_small_sphere_in_water_um2_per_um3": {"400 to 700 nm": 15, "700 to 1350 nm": 6.3}, "mean_interband_ε2_from_800_to_2500_nm": 28}, "ground_state": {"method": "r²SCAN", "program": "dft", "energy_above_hull_meV_per_atom": 26, "magnetic_order": "none"}, "notes_on_the_results": {"notes": ["The free electrons' plasma energy is 2.48 eV (2.6 across c and 2.3 along c). The mean ε₁ first rises through zero at 1.09 eV, but with an ε₂ of 24 that is too damped to count as a plasmon. The lowest zero that is sharp, or has little loss, is the plasmon at 18.06 eV.", "Up to 8 eV, the mean ε₂ of the transitions between bands has a local peak of 12 at 6.2 eV. It is already over 1 at 0.3 eV, the lowest energy that is looked at, so no onset is given. A clear window, in which it stays under 1 just above the plasmon, is looked for only where the plasmon lies under 5 eV.", "The absorption of a small sphere of it in water has no strong, clear peak between 0.5 and 5 eV, but rises to 43 μm² per μm³ by 5 eV. The sphere's plasmon needs ε₁ near −3.5 and a small ε₂.", "From 1.07 eV to 1.14 eV, ε₁ is negative for one polarisation and positive for another. But to count as hyperbolic it has to be larger in size than ε₂ in both, and no such range is 0.05 eV wide. Within that stretch it comes nearest at 1.08 eV, where ε is −0.55 + 26i across c and 0.45 + 19i along c."]}, "run_times": {"this_property": ["r²SCAN single point with independent-particle optics (16 atoms, 245 k-points, 235 bands, k·p interpolation between the k-points): 2.7 min on 4 vCPUs (Intel Xeon)."]}}